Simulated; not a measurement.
{"formula": "Tl3SrCd2F9", "space_group": "P-3m1", "property": "Bader charges", "method": {"name": "r²SCAN, with Bader's analysis of the density", "program": "our DFT code", "known_error": "In our tests on over 100 crystals, our DFT code's and VASP's mean charges of an element differed by 0.01 e in the median, and by about 0.3 e at most, in perchlorates, where our DFT code's match a calculation with all the electrons."}, "notes": ["A Bader charge is not an oxidation state: in a salt it's usually smaller, and in an alloy it also counts how the atoms share the space.", "Our own script averages the atoms' charges, and gives any maximum of the density on a bond between two like atoms of a non-metal or metalloid to those atoms.", "The values leave out spin–orbit coupling.", "The remaining notes are on the crystal's structure and ground state.", "Without spin–orbit coupling, the gap in r²SCAN of a halide of Tl or Pb is typically about 10% too narrow.", "With spin–orbit coupling a gap in r²SCAN is usually too narrow, so it needn't be nearer the real one than the gap without."], "values": {"mean_charges_e": {"Tl": 0.88, "Sr": 1.71, "Cd": 1.49, "F": -0.81}, "mean_basin_volumes_Å3": {"Tl": 30.4, "Sr": 16.8, "Cd": 13.7, "F": 15.8}}, "structure": {"cell": {"a": 6.294, "c": 8.096}, "sites": [["Tl", "1a", 0, 0, 0], ["Tl", "2d", "1/3", "2/3", 0.2678], ["Sr", "1b", 0, 0, 0.5], ["Cd", "2d", "1/3", "2/3", 0.8327], ["F", "3e", 0.5, 0, 0], ["F", "6i", 0.163, 0.837, 0.6943]], "relaxed_in": "r²SCAN", "starting_structure": "a calculated one from the Alexandria database"}, "ground_state": {"method": "r²SCAN", "program": "our DFT code", "energy_above_hull_meV_per_atom": 47, "magnetic_order": "none"}, "run_times": {"this_property": ["Our DFT code, r²SCAN single point with Bader charges (15 atoms, 144 k-points): 8 s on 4 vCPUs (AMD EPYC)."]}}